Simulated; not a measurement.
{"series": "Wet etching of Si(OH)₃–OB(OH)₃⁻, with 3 further water molecules", "what_changes": "the etchant", "about": "These values are gathered from the members' own records, and the series may have further members that aren't given here. A pair of members is compared in the methods that have both. The methods disagree on it if two put it in opposite orders, each by more than any stated margin, and it's otherwise too close to tell if one is within that margin. Signs are counted likewise. A percentage is null where the mean size is within the margin. Agreement between methods doesn't show that they're right.", "quantities": [{"quantity": "the free-energy barrier at 25 °C, in kJ/mol, as the largest rise from the separate reactants, their complex or an intermediate", "methods_and_checks": ["Each cluster is a free molecule, whose name gives the bond that breaks after a dash, or as atoms 1 and 2 of its SMILES, and one step's rate isn't a film's etch rate. The functionals' values are def2-TZVPD single points by PySCF 2.15.1, in SMD water unless another continuum is named, on B3LYP-D4's structures, which a learned potential proposed, and with B3LYP-D4's vibrations. Any CCSD(T) is Psi4 1.11's DLPNO, with MP2's correction to the basis limit and ωB97M-V's solvation. The separate reactants are the cluster alone, and the etchant with its waters, each at 1 mol/L but for water, which is pure. Every method's barrier is along the path whose top is the lowest found by ωB97M-V, though it may start from a minimum beside that path, and every method's highest free energy is on that same path, which needn't be the lowest by the other methods. These calculations missed their check against measurements. ωB97M-V's barriers are 13 kJ/mol (17%) off on average for molecules in water, and order 49 of 53 clearly different pairs rightly, but its differences are about as far off as the measured ones are large. Against films' etch rates it's 27 kJ/mol (30%) off for Si, Ge and their compounds, and 44 (54%) too low for metals' oxides. It orders only 24 of 35 clear pairs of films rightly, and wrongly makes nitride faster than silica in dilute HF, and Ge slower than Si in H₂O₂.", {"for": ["OH⁻", "H₃O⁺ (hydrolysis)", "water, helped by H₃PO₄", "water, helped by NH₃", "OH⁻ with N(CH₃)₄⁺"], "about": "Water's own path also runs in such a bath, so a barrier above water's doesn't mean that this etchant slows the step."}, {"for": ["two HF", "HF with H₃O⁺", "F⁻ with NH₄⁺", "HF₂⁻ with NH₄⁺", "HF with HCl", "HF with H₃PO₄", "H₃PO₄ with H₃O⁺", "OH⁻ with N(CH₃)₄⁺"], "about": "The etchant's parts start together, and the cost of bringing them together from a dilute bath is left out."}], "members": [{"member": "water", "note": "Associative.", "ωB97M-V": 105.7, "PBE0-D3(BJ)": 102.2, "r²SCAN-D4": 91.9, "LC-ωPBE-D3(BJ)": 101.4, "ωB97M-V in C-PCM": 118.1}, {"member": "OH⁻", "note": "Associative. Its record lists a doubt.", "ωB97M-V": 59.9, "PBE0-D3(BJ)": 69.3, "r²SCAN-D4": 63.9, "LC-ωPBE-D3(BJ)": 69.6, "ωB97M-V in C-PCM": 58.4}, {"member": "H₃O⁺ (hydrolysis)", "note": "Associative.", "ωB97M-V": 64.6, "PBE0-D3(BJ)": 65.2, "r²SCAN-D4": 62.0, "LC-ωPBE-D3(BJ)": 60.9, "ωB97M-V in C-PCM": 67.0}, {"member": "HF", "note": "Associative.", "ωB97M-V": 59.9, "PBE0-D3(BJ)": 63.6, "r²SCAN-D4": 57.8, "LC-ωPBE-D3(BJ)": 61.0, "ωB97M-V in C-PCM": 74.1}, {"member": "F⁻", "note": "Associative. Its record lists a doubt.", "ωB97M-V": 81.0, "PBE0-D3(BJ)": 82.4, "r²SCAN-D4": 69.1, "LC-ωPBE-D3(BJ)": 91.3, "ωB97M-V in C-PCM": 73.9}, {"member": "HF₂⁻", "note": "Associative. Its record lists a doubt.", "ωB97M-V": 66.1, "PBE0-D3(BJ)": 66.8, "r²SCAN-D4": 52.9, "LC-ωPBE-D3(BJ)": 73.7, "ωB97M-V in C-PCM": 61.6}, {"member": "two HF", "note": "Associative. Its zero leaves out the coming together of HF and HF from a dilute bath, whose free energy is +4 kJ/mol by ωB97M-V at 1 mol/L, from three waters round each.", "ωB97M-V": 56.5, "PBE0-D3(BJ)": 68.2, "r²SCAN-D4": 67.1, "LC-ωPBE-D3(BJ)": 61.6, "ωB97M-V in C-PCM": 52.5}, {"member": "H₂F₃⁻", "note": "Associative. Its record lists a doubt.", "ωB97M-V": 42.6, "PBE0-D3(BJ)": 53.3, "r²SCAN-D4": 47.5, "LC-ωPBE-D3(BJ)": 51.4, "ωB97M-V in C-PCM": 45.7}, {"member": "HF with H₃O⁺", "note": "Associative. Its zero leaves out the coming together of HF and H₃O⁺ from a dilute bath, whose free energy is +21 kJ/mol by ωB97M-V at 1 mol/L, from three waters round each.", "ωB97M-V": 50.2, "PBE0-D3(BJ)": 53.8, "r²SCAN-D4": 48.4, "LC-ωPBE-D3(BJ)": 51.0, "ωB97M-V in C-PCM": 54.1}, {"member": "F⁻ with NH₄⁺", "note": "Associative. Its zero leaves out the coming together of F⁻ and NH₄⁺ from a dilute bath, whose free energy is −6 kJ/mol by ωB97M-V at 1 mol/L, from three waters round each.", "ωB97M-V": 56.0, "PBE0-D3(BJ)": 59.2, "r²SCAN-D4": 50.1, "LC-ωPBE-D3(BJ)": 68.1, "ωB97M-V in C-PCM": 48.9}, {"member": "HF₂⁻ with NH₄⁺", "note": "Associative. Its zero leaves out the coming together of HF₂⁻ and NH₄⁺ from a dilute bath, whose free energy is +11 kJ/mol by ωB97M-V at 1 mol/L, from three waters round each.", "ωB97M-V": 46.5, "PBE0-D3(BJ)": 49.4, "r²SCAN-D4": 47.0, "LC-ωPBE-D3(BJ)": 49.9, "ωB97M-V in C-PCM": 42.0}, {"member": "HF with HCl", "note": "Associative. Its zero leaves out the coming together of Cl⁻, H₃O⁺ and HF from a dilute bath, whose free energy is +45 kJ/mol by ωB97M-V at 1 mol/L, from three waters round each.", "ωB97M-V": 40.1, "PBE0-D3(BJ)": 50.8, "r²SCAN-D4": 45.0, "LC-ωPBE-D3(BJ)": 45.6, "ωB97M-V in C-PCM": 38.2}, {"member": "HF with H₃PO₄", "note": "Associative. Its zero leaves out the coming together of HF and H₃PO₄ from a dilute bath, whose free energy is +3 kJ/mol by ωB97M-V at 1 mol/L, from three waters round each.", "ωB97M-V": 53.8, "PBE0-D3(BJ)": 62.0, "r²SCAN-D4": 56.4, "LC-ωPBE-D3(BJ)": 60.0, "ωB97M-V in C-PCM": 57.8}, {"member": "H₃PO₄", "note": "Associative.", "ωB97M-V": 58.9, "PBE0-D3(BJ)": 61.6, "r²SCAN-D4": 57.5, "LC-ωPBE-D3(BJ)": 55.5, "ωB97M-V in C-PCM": 64.4}, {"member": "H₂PO₄⁻", "note": "Associative. Its record lists a doubt.", "ωB97M-V": 51.9, "PBE0-D3(BJ)": 55.2, "r²SCAN-D4": 52.1, "LC-ωPBE-D3(BJ)": 49.8, "ωB97M-V in C-PCM": 59.3}, {"member": "H₃PO₄ with H₃O⁺", "note": "Associative. Its zero leaves out the coming together of H₃PO₄ and H₃O⁺ from a dilute bath, whose free energy is +10 kJ/mol by ωB97M-V at 1 mol/L, from three waters round each.", "ωB97M-V": 56.3, "PBE0-D3(BJ)": 61.7, "r²SCAN-D4": 58.6, "LC-ωPBE-D3(BJ)": 58.3, "ωB97M-V in C-PCM": 56.9}, {"member": "water, helped by H₃PO₄", "note": "Associative.", "ωB97M-V": 74.7, "PBE0-D3(BJ)": 78.3, "r²SCAN-D4": 72.5, "LC-ωPBE-D3(BJ)": 72.1, "ωB97M-V in C-PCM": 87.5}, {"member": "water, helped by NH₃", "note": "Associative.", "ωB97M-V": 64.6, "PBE0-D3(BJ)": 64.3, "r²SCAN-D4": 50.3, "LC-ωPBE-D3(BJ)": 64.6, "ωB97M-V in C-PCM": 68.1}, {"member": "OH⁻ with N(CH₃)₄⁺", "note": "Associative. Its zero leaves out the coming together of C₄H₁₂N⁺ and OH⁻ from a dilute bath, whose free energy is +6 kJ/mol by ωB97M-V at 1 mol/L, from three waters round each.", "ωB97M-V": 64.0, "PBE0-D3(BJ)": 73.7, "r²SCAN-D4": 68.7, "LC-ωPBE-D3(BJ)": 70.4, "ωB97M-V in C-PCM": 58.4}, {"member": "HO₂⁻, keeping its O–O bond", "note": "Associative. Its record lists a doubt.", "ωB97M-V": 76.6, "PBE0-D3(BJ)": 75.7, "r²SCAN-D4": 63.9, "LC-ωPBE-D3(BJ)": 82.1, "ωB97M-V in C-PCM": 68.2}], "agreement": {"margin": 4.0, "all methods": {"on_each_member's_sign": {"agree": 20, "disagree": 0}, "on_each_pair's_order": {"agree": 93, "disagree": 40, "too_close_to_tell": 57}}, "PBE0-D3(BJ) against ωB97M-V": {"on_each_member's_sign": {"agree": 20, "disagree": 0}, "on_each_pair's_order": {"agree": 136, "disagree": 2, "too_close_to_tell": 52}, "mean_difference": 4.34, "mean_absolute_difference_as_percent_of_the_mean_size": 7.8, "mean_absolute_difference_in_changes_between_members_as_percent_of_their_mean_size": 31.3}, "r²SCAN-D4 against ωB97M-V": {"on_each_member's_sign": {"agree": 20, "disagree": 0}, "on_each_pair's_order": {"agree": 119, "disagree": 13, "too_close_to_tell": 58}, "mean_difference": -2.36, "mean_absolute_difference_as_percent_of_the_mean_size": 9.5, "mean_absolute_difference_in_changes_between_members_as_percent_of_their_mean_size": 52.6}, "LC-ωPBE-D3(BJ) against ωB97M-V": {"on_each_member's_sign": {"agree": 20, "disagree": 0}, "on_each_pair's_order": {"agree": 138, "disagree": 4, "too_close_to_tell": 48}, "mean_difference": 3.42, "mean_absolute_difference_as_percent_of_the_mean_size": 8.2, "mean_absolute_difference_in_changes_between_members_as_percent_of_their_mean_size": 37.3}, "ωB97M-V in C-PCM against ωB97M-V": {"on_each_member's_sign": {"agree": 20, "disagree": 0}, "on_each_pair's_order": {"agree": 128, "disagree": 10, "too_close_to_tell": 52}, "mean_difference": 1.26, "mean_absolute_difference_as_percent_of_the_mean_size": 9.3, "mean_absolute_difference_in_changes_between_members_as_percent_of_their_mean_size": 49.9}}}, {"quantity": "the path's highest free energy above the separate reactants at 25 °C, in kJ/mol", "methods_and_checks": ["Each cluster is a free molecule, whose name gives the bond that breaks after a dash, or as atoms 1 and 2 of its SMILES, and one step's rate isn't a film's etch rate. The functionals' values are def2-TZVPD single points by PySCF 2.15.1, in SMD water unless another continuum is named, on B3LYP-D4's structures, which a learned potential proposed, and with B3LYP-D4's vibrations. Any CCSD(T) is Psi4 1.11's DLPNO, with MP2's correction to the basis limit and ωB97M-V's solvation. The separate reactants are the cluster alone, and the etchant with its waters, each at 1 mol/L but for water, which is pure. Every method's barrier is along the path whose top is the lowest found by ωB97M-V, though it may start from a minimum beside that path, and every method's highest free energy is on that same path, which needn't be the lowest by the other methods. These calculations missed their check against measurements. ωB97M-V's barriers are 13 kJ/mol (17%) off on average for molecules in water, and order 49 of 53 clearly different pairs rightly, but its differences are about as far off as the measured ones are large. Against films' etch rates it's 27 kJ/mol (30%) off for Si, Ge and their compounds, and 44 (54%) too low for metals' oxides. It orders only 24 of 35 clear pairs of films rightly, and wrongly makes nitride faster than silica in dilute HF, and Ge slower than Si in H₂O₂.", {"for": ["OH⁻", "H₃O⁺ (hydrolysis)", "water, helped by H₃PO₄", "water, helped by NH₃", "OH⁻ with N(CH₃)₄⁺"], "about": "Water's own path also runs in such a bath, so a barrier above water's doesn't mean that this etchant slows the step."}, {"for": ["two HF", "HF with H₃O⁺", "F⁻ with NH₄⁺", "HF₂⁻ with NH₄⁺", "HF with HCl", "HF with H₃PO₄", "H₃PO₄ with H₃O⁺", "OH⁻ with N(CH₃)₄⁺"], "about": "The etchant's parts start together, and the cost of bringing them together from a dilute bath is left out."}], "members": [{"member": "water", "ωB97M-V": 102.7, "PBE0-D3(BJ)": 94.4, "r²SCAN-D4": 80.4, "LC-ωPBE-D3(BJ)": 99.5, "ωB97M-V in C-PCM": 107.7}, {"member": "OH⁻", "ωB97M-V": 57.3, "PBE0-D3(BJ)": 65.8, "r²SCAN-D4": 55.2, "LC-ωPBE-D3(BJ)": 69.6, "ωB97M-V in C-PCM": 55.4}, {"member": "H₃O⁺ (hydrolysis)", "ωB97M-V": 45.3, "PBE0-D3(BJ)": 40.8, "r²SCAN-D4": 35.9, "LC-ωPBE-D3(BJ)": 46.3, "ωB97M-V in C-PCM": 25.3}, {"member": "HF", "ωB97M-V": 57.5, "PBE0-D3(BJ)": 59.1, "r²SCAN-D4": 47.1, "LC-ωPBE-D3(BJ)": 61.0, "ωB97M-V in C-PCM": 61.8}, {"member": "F⁻", "ωB97M-V": 81.0, "PBE0-D3(BJ)": 82.4, "r²SCAN-D4": 69.1, "LC-ωPBE-D3(BJ)": 91.3, "ωB97M-V in C-PCM": 73.9}, {"member": "HF₂⁻", "ωB97M-V": 66.1, "PBE0-D3(BJ)": 66.8, "r²SCAN-D4": 51.6, "LC-ωPBE-D3(BJ)": 73.7, "ωB97M-V in C-PCM": 61.6}, {"member": "two HF", "ωB97M-V": 39.2, "PBE0-D3(BJ)": 51.7, "r²SCAN-D4": 42.2, "LC-ωPBE-D3(BJ)": 52.0, "ωB97M-V in C-PCM": 28.3}, {"member": "H₂F₃⁻", "ωB97M-V": 38.9, "PBE0-D3(BJ)": 46.2, "r²SCAN-D4": 30.6, "LC-ωPBE-D3(BJ)": 51.4, "ωB97M-V in C-PCM": 41.3}, {"member": "HF with H₃O⁺", "ωB97M-V": 12.7, "PBE0-D3(BJ)": 13.8, "r²SCAN-D4": 7.8, "LC-ωPBE-D3(BJ)": 19.2, "ωB97M-V in C-PCM": -10.2}, {"member": "F⁻ with NH₄⁺", "ωB97M-V": 56.0, "PBE0-D3(BJ)": 59.2, "r²SCAN-D4": 50.1, "LC-ωPBE-D3(BJ)": 68.1, "ωB97M-V in C-PCM": 43.9}, {"member": "HF₂⁻ with NH₄⁺", "ωB97M-V": 46.5, "PBE0-D3(BJ)": 44.8, "r²SCAN-D4": 35.2, "LC-ωPBE-D3(BJ)": 49.9, "ωB97M-V in C-PCM": 34.3}, {"member": "HF with HCl", "ωB97M-V": 10.0, "PBE0-D3(BJ)": 17.0, "r²SCAN-D4": 10.9, "LC-ωPBE-D3(BJ)": 18.3, "ωB97M-V in C-PCM": -12.5}, {"member": "HF with H₃PO₄", "ωB97M-V": 25.1, "PBE0-D3(BJ)": 25.1, "r²SCAN-D4": 15.6, "LC-ωPBE-D3(BJ)": 29.5, "ωB97M-V in C-PCM": 17.1}, {"member": "H₃PO₄", "ωB97M-V": 47.8, "PBE0-D3(BJ)": 39.6, "r²SCAN-D4": 31.7, "LC-ωPBE-D3(BJ)": 45.3, "ωB97M-V in C-PCM": 43.1}, {"member": "H₂PO₄⁻", "ωB97M-V": 46.6, "PBE0-D3(BJ)": 43.2, "r²SCAN-D4": 35.4, "LC-ωPBE-D3(BJ)": 44.8, "ωB97M-V in C-PCM": 43.7}, {"member": "H₃PO₄ with H₃O⁺", "ωB97M-V": 23.7, "PBE0-D3(BJ)": 18.9, "r²SCAN-D4": 14.9, "LC-ωPBE-D3(BJ)": 28.9, "ωB97M-V in C-PCM": 8.4}, {"member": "water, helped by H₃PO₄", "ωB97M-V": 57.1, "PBE0-D3(BJ)": 51.0, "r²SCAN-D4": 40.9, "LC-ωPBE-D3(BJ)": 54.3, "ωB97M-V in C-PCM": 57.2}, {"member": "water, helped by NH₃", "ωB97M-V": 64.6, "PBE0-D3(BJ)": 64.3, "r²SCAN-D4": 50.3, "LC-ωPBE-D3(BJ)": 64.6, "ωB97M-V in C-PCM": 68.1}, {"member": "OH⁻ with N(CH₃)₄⁺", "ωB97M-V": 48.5, "PBE0-D3(BJ)": 59.2, "r²SCAN-D4": 49.9, "LC-ωPBE-D3(BJ)": 59.6, "ωB97M-V in C-PCM": 36.7}, {"member": "HO₂⁻, keeping its O–O bond", "ωB97M-V": 76.6, "PBE0-D3(BJ)": 75.7, "r²SCAN-D4": 63.9, "LC-ωPBE-D3(BJ)": 82.1, "ωB97M-V in C-PCM": 68.2}], "agreement": {"margin": 4.0, "all methods": {"on_each_member's_sign": {"agree": 18, "disagree": 2}, "on_each_pair's_order": {"agree": 143, "disagree": 21, "too_close_to_tell": 26}}, "PBE0-D3(BJ) against ωB97M-V": {"on_each_member's_sign": {"agree": 20, "disagree": 0}, "on_each_pair's_order": {"agree": 155, "disagree": 7, "too_close_to_tell": 28}, "mean_difference": 0.79, "mean_absolute_difference_as_percent_of_the_mean_size": 9.2, "mean_absolute_difference_in_changes_between_members_as_percent_of_their_mean_size": 27.1}, "r²SCAN-D4 against ωB97M-V": {"on_each_member's_sign": {"agree": 20, "disagree": 0}, "on_each_pair's_order": {"agree": 153, "disagree": 6, "too_close_to_tell": 31}, "mean_difference": -9.22, "mean_absolute_difference_as_percent_of_the_mean_size": 19.4, "mean_absolute_difference_in_changes_between_members_as_percent_of_their_mean_size": 28.9}, "LC-ωPBE-D3(BJ) against ωB97M-V": {"on_each_member's_sign": {"agree": 20, "disagree": 0}, "on_each_pair's_order": {"agree": 155, "disagree": 8, "too_close_to_tell": 27}, "mean_difference": 5.31, "mean_absolute_difference_as_percent_of_the_mean_size": 12.6, "mean_absolute_difference_in_changes_between_members_as_percent_of_their_mean_size": 25.4}, "ωB97M-V in C-PCM against ωB97M-V": {"on_each_member's_sign": {"agree": 18, "disagree": 2}, "on_each_pair's_order": {"agree": 159, "disagree": 3, "too_close_to_tell": 28}, "mean_difference": -7.49, "mean_absolute_difference_as_percent_of_the_mean_size": 18.0, "mean_absolute_difference_in_changes_between_members_as_percent_of_their_mean_size": 39.1}}}, {"quantity": "the free energy of the whole reaction with the neutral reagent, between separate molecules with no explicit water at 25 °C, in kJ/mol", "methods_and_checks": ["Each cluster is a free molecule, whose name gives the bond that breaks after a dash, or as atoms 1 and 2 of its SMILES, and one step's rate isn't a film's etch rate. The functionals' values are def2-TZVPD single points by PySCF 2.15.1, in SMD water unless another continuum is named, on B3LYP-D4's structures, which a learned potential proposed, and with B3LYP-D4's vibrations. Any CCSD(T) is Psi4 1.11's DLPNO, with MP2's correction to the basis limit and ωB97M-V's solvation. The separate reactants are the cluster alone, and the etchant with its waters, each at 1 mol/L but for water, which is pure.", "Against eight measured equilibria, ωB97M-V's net reactions are 28 kJ/mol (109%) too favourable for the four in which HF replaces a borate's OH, and 6 (47%) off on average for the rest.", {"for": ["HF"], "about": "Against the NBS tables (Wagman et al., J. Phys. Chem. Ref. Data 11, Suppl. 2, 1982), ωB97M-V in SMD hydrates a lone HF 14 kJ/mol (43%) too weakly, and a water 4 kJ/mol (16%) too strongly, which by itself makes the side with HF too high."}], "members": [{"member": "water", "ωB97M-V": 11.2, "PBE0-D3(BJ)": 10.7, "r²SCAN-D4": 12.0, "LC-ωPBE-D3(BJ)": 10.7, "CCSD(T)": 11.0, "ωB97M-V in C-PCM": 19.7}, {"member": "HF", "ωB97M-V": -22.9, "PBE0-D3(BJ)": -22.2, "r²SCAN-D4": -24.3, "LC-ωPBE-D3(BJ)": -22.4, "CCSD(T)": -24.1, "ωB97M-V in C-PCM": -12.1}, {"member": "H₃PO₄", "ωB97M-V": 18.6, "PBE0-D3(BJ)": 17.7, "r²SCAN-D4": 20.4, "LC-ωPBE-D3(BJ)": 16.2, "CCSD(T)": 16.8, "ωB97M-V in C-PCM": 25.3}], "agreement": {"margin": 4.0, "all methods": {"on_each_member's_sign": {"agree": 3, "disagree": 0}, "on_each_pair's_order": {"agree": 3, "disagree": 0}}, "PBE0-D3(BJ) against ωB97M-V": {"on_each_member's_sign": {"agree": 3, "disagree": 0}, "on_each_pair's_order": {"agree": 3, "disagree": 0}, "mean_difference": -0.233, "mean_absolute_difference_as_percent_of_the_mean_size": 4.0, "mean_absolute_difference_in_changes_between_members_as_percent_of_their_mean_size": 3.9}, "r²SCAN-D4 against ωB97M-V": {"on_each_member's_sign": {"agree": 3, "disagree": 0}, "on_each_pair's_order": {"agree": 3, "disagree": 0}, "mean_difference": 0.4, "mean_absolute_difference_as_percent_of_the_mean_size": 7.6, "mean_absolute_difference_in_changes_between_members_as_percent_of_their_mean_size": 7.7}, "LC-ωPBE-D3(BJ) against ωB97M-V": {"on_each_member's_sign": {"agree": 3, "disagree": 0}, "on_each_pair's_order": {"agree": 3, "disagree": 0}, "mean_difference": -0.8, "mean_absolute_difference_as_percent_of_the_mean_size": 6.5, "mean_absolute_difference_in_changes_between_members_as_percent_of_their_mean_size": 7.0}, "CCSD(T) against ωB97M-V": {"on_each_member's_sign": {"agree": 3, "disagree": 0}, "on_each_pair's_order": {"agree": 3, "disagree": 0}, "mean_difference": -1.07, "mean_absolute_difference_as_percent_of_the_mean_size": 6.1, "mean_absolute_difference_in_changes_between_members_as_percent_of_their_mean_size": 3.9}, "ωB97M-V in C-PCM against ωB97M-V": {"on_each_member's_sign": {"agree": 3, "disagree": 0}, "on_each_pair's_order": {"agree": 3, "disagree": 0}, "mean_difference": 8.67, "mean_absolute_difference_as_percent_of_the_mean_size": 49.3, "mean_absolute_difference_in_changes_between_members_as_percent_of_their_mean_size": 9.9}}}]}